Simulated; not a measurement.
{"step": "CH3CH* → CH3* + CH*", "face": "HfN(100)", "about": "Part of a network of reactions for the thermal atomic layer deposition of HfN on itself. The slab was cut from the crystal at rev-vdW-DF2's lattice (a = 4.529 Å), and is 6.9 Å thick, with its lowest 50% of atoms held and Hf and N outermost. In rev-vdW-DF2 it had the lowest surface energy of 6 endings with the film's own formula, of 6 low-index faces that aren't polar, each in its smallest cell. In rev-vdW-DF2's tests of this slab with Cl, CO and an adatom, a finer k-mesh than the energies' moved an energy of adsorption by up to 0.02 eV (1.1%), a wider cell (where the site was the same) by 0.01 eV (0.6%), and more held layers by 0.07 eV (3.0%), where the percentages are of those energies' mean size. Its low work function can bring the program's warning of density in the vacuum, but 7.5 Å more vacuum moved the energies of NH₃, NH₂ and Br by at most 0.001 eV (0.1% of their binding). Vibrations are taken on a rigid slab, so by the reduced mass the stretch of a bond to one of its N, other than H's, can be a quarter or more too low.", "method": "Plane-wave PAW DFT in our DFT code. rev-vdW-DF2 made the structures and vibrations, from starts that learned potentials proposed, and r²SCAN+rVV10, optB88-vdW and RPBE are single points on those structures. optB88-vdW is close kin to rev-vdW-DF2, so their agreement shows little, and RPBE has no dispersion, so it binds large fragments too weakly. A star marks what is adsorbed. Each fragment is alone in its cell on a clean face, where a film that grows is crowded and rough. Energies are electronic, with no zero-point energy unless they say so. The slab is Hf40N40, with its lowest 40 atoms held, in a cell of 1.03 nm² by 22.5 Å, with a dipole correction. Its k-mesh is 2×2 shifted for structures and 3×3 for energies, which are extrapolated from a Gaussian smearing of 0.2 eV. Each energy had a search for lower electronic states. rev-vdW-DF2's also tested for a magnet, and the other methods have spin only where it found one. Wavenumbers are with the slab held still, so by the reduced mass the stretch of a bond to one of its atoms is too low, by up to about half where that atom is much the lighter. Reactants and products are each at their lowest found, and apart, from runs that aren't among those timed here. Atoms count as bonded within 1.22 times the sum of their covalent radii plus 0.1 Å, and hollows of different stacking aren't told apart.", "search": "The learned potential PET-MAD began 18 scans and 40 guesses with the bonds half made, and refined the lowest, which it also tried at 24 other places. Another learned potential climbed from 32 copies of the lowest tops. DFT tried 3 of the lowest paths, and a lower one may exist. Moves between sites and conformers are taken to be faster than the step. One calculator jumped between all these structures, which is the likely cause of any warning on its trajectory's energy.", "known_errors": ["Against 15 barriers of small molecules on Ru, Rh, Ir and NiAl, derived from measurements (three are those of functionals that match molecular beams, one of them RPBE), the mean absolute error was 0.41 eV (46% of the mean size) in rev-vdW-DF2, 0.50 (55%) in r²SCAN+rVV10, 0.35 (39%) in optB88-vdW and 0.16 (18%) in RPBE. On average rev-vdW-DF2 put the 7 from the gas 0.56 eV (77%) too low, the 5 splittings on the surface 0.29 eV (31%) too low and the 3 recombinations 0.28 eV (22%) too high. In rev-vdW-DF2, 29 differences between them of over 0.2 eV (0.87 on average) were 58% off, and 86% had the right sign. So rev-vdW-DF2 missed our pass mark (0.2 eV and 25%, with differences under 50% off and 85% right in sign). RPBE met it. Trends between faces are barely tested. No measured case had a halogen, a precursor or a large ligand, or was on Mo or a silicide.", "A random 162 steps were searched again on PET-MAD alone, about three times as hard and from another seed. In rev-vdW-DF2 its top was over 0.1 eV lower (about 14% of a typical barrier) in 24, and that much higher in 11. Only 10 of the lower ones were converged saddles that lead to the products, and those were at most 0.5 eV lower.", "As a test of the program alone, VASP made r²SCAN+rVV10 single points on the same structures for 1099 steps of smaller fragments without spin. Its barriers differed from our DFT code's by a mean 0.004 eV (0.6% of their mean size), and by at most 0.03."], "outcome": "The top is a saddle that was converged on DFT's forces, with a negative curvature along its mode. DFT relaxations from its two sides gave the structures before and after it. Those could stop at 0.05 eV/Å, so either may be a shelf and no true minimum.", "top_above_the_reactants_eV": {"rev-vdW-DF2": 1.71, "r²SCAN+rVV10": 1.95, "optB88-vdW": 1.85, "RPBE": 2.01, "range": "0.30 eV, 16% of their mean size (0.24 eV without RPBE)"}, "reaction_energy_eV": {"rev-vdW-DF2": 0.23, "r²SCAN+rVV10": 0.15, "optB88-vdW": 0.26, "RPBE": 0.32, "range": "0.17 eV, 71% of their mean size (0.11 eV without RPBE)", "signs": "agree"}, "rates": {"about": "By transition-state theory, at kT/h over the highest in free energy of the top and the two sides, with no tunnelling, diffusion or count of equivalent paths. Where two fragments meet, a constant is per site, and is to be multiplied by both coverages. The adsorbate's atoms vibrate harmonically on a rigid slab, with imaginary modes and those under 50 cm⁻¹ raised to that, which understates the entropy of what is loosely bound.", "°C": [200, 300, 400], "forward": {"rev-vdW-DF2_zero_point_change_to_the_top_eV": -0.03, "rev-vdW-DF2_prefactor_over_the_top_at_300_°C_per_s": "3.6e+12", "log10_rate_constant_per_s": {"rev-vdW-DF2": [-5.4, -2.2, 0.0], "r²SCAN+rVV10": [-7.9, -4.3, -1.7], "optB88-vdW": [-6.9, -3.4, -1.0], "RPBE": [-8.5, -4.8, -2.2], "range": [3.1, 2.6, 2.2], "range_without_RPBE": [2.5, 2.1, 1.7]}}, "backward": {"rev-vdW-DF2_zero_point_change_to_the_top_eV": 0.06, "rev-vdW-DF2_prefactor_over_the_top_at_300_°C_per_s": "6.9e+11", "log10_rate_constant_per_s": {"rev-vdW-DF2": [-4.6, -1.7, 0.3], "r²SCAN+rVV10": [-7.9, -4.5, -2.1], "optB88-vdW": [-5.7, -2.7, -0.6], "RPBE": [-6.6, -3.4, -1.2], "range": [3.3, 2.8, 2.4], "range_without_RPBE": [3.3, 2.8, 2.4]}}}, "in_rev-vdW-DF2": {"apart": {"CH3CH*": "C to 2 Hf", "CH3*": "C to 1 Hf", "CH*": "C to 2 Hf and 1 N"}, "along_the_path": {"before": {"eV_against_the_top_on_the_structures_mesh": -1.03, "parting_C1–C3_Å": 1.52, "bonded": "C to 2 Hf and 1 N; H to 1 Hf"}, "top": {"eV_against_the_top_on_the_structures_mesh": 0.0, "parting_C1–C3_Å": 2.1, "bonded": "C to 2 Hf and 1 N; C to 1 Hf"}, "after": {"eV_against_the_top_on_the_structures_mesh": -1.42, "parting_C1–C3_Å": 3.37, "bonded": "C to 2 Hf and 1 N; C to 1 Hf"}}, "at_the_top": {"bonds_to_the_slab_Å": {"C1–N(s)": [1.45], "C1–Hf(s)": [2.24, 2.54], "C3–Hf(s)": [2.45]}, "own_bonds_Å": {"C1–H2": 1.1, "C3–H4": 1.09, "C3–H5": 1.1, "C3–H6": 1.12}, "bader_charge_e": -0.48, "bader_charges_e": {"C1": -0.15, "H2": -0.01, "C3": -0.3, "H4": 0.02, "H5": -0.01, "H6": -0.03}, "work_function_eV": {"clean": 2.87, "with_it": 2.95}, "d_band_centre_of_the_bonded_atoms_when_clean_eV": 1.44, "largest_move_of_a_slab_atom_Å": 0.11, "wavenumbers_cm-1": "430i 113 187 242 331 432 567 666 758 943 1128 1143 1365 1406 2814 2903 3002 3068", "structure_Å": "C1 0.00 0.00 1.29; H2 -0.25 0.67 2.13; C3 1.78 -0.26 2.38; H4 1.22 -0.90 3.07; H5 1.94 0.74 2.79; H6 2.78 -0.74 2.24; Hf(s) 2.11 -0.46 -0.04; Hf(s) -0.97 -1.51 -0.06; N(s) 0.09 0.69 0.01"}}, "run_times": ["a search for a fragment's poses with the learned potential PET-MAD (86 atoms): 145 s on 16 vCPUs (AMD EPYC).", "a search for a step's saddles with the learned potential PET-MAD (86 atoms): 841 s on 16 vCPUs (Intel Xeon).", "rev-vdW-DF2 search for a saddle and its ends in our DFT code, with the learned potential PET-MAD choosing the steps, 2 runs (86 atoms): 671 to 1,079 s each on 16 vCPUs (AMD EPYC, Intel Xeon).", "rev-vdW-DF2 relaxation of a slab in our DFT code (80 atoms): 41 s on 16 vCPUs (AMD EPYC).", "rev-vdW-DF2 single point on a slab in our DFT code, with a search for lower electronic states, 3 runs (80 to 86 atoms): 29 to 457 s each on 16 vCPUs (AMD EPYC).", "r²SCAN+rVV10 single point on a slab in our DFT code, with a search for lower electronic states, 2 runs (80 to 86 atoms): 399 to 407 s each on 16 vCPUs (Intel Xeon).", "optB88-vdW single point on a slab in our DFT code, with a search for lower electronic states, 2 runs (80 to 86 atoms): 117 to 164 s each on 16 vCPUs (Intel Xeon).", "RPBE single point on a slab in our DFT code, with a search for lower electronic states, 2 runs (80 to 86 atoms): 51 to 74 s each on 16 vCPUs (AMD EPYC).", "searches for saddles and their ends with a learned potential, and not DFT (86 atoms): 22 s on one shared H100.", "rev-vdW-DF2 force constants of an adsorbate by finite differences in our DFT code (86 atoms): 601 s on 16 vCPUs (AMD EPYC)."]}